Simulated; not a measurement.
{"formula": "Mg2Sn2AsP3", "space_group": "C2", "property": "relaxed structure and formation energy", "method": {"name": "r²SCAN+rVV10", "program": "dft", "known_error": "On compounds with a large volume per atom in our tests, it missed measured formation enthalpies by 0.06 eV per atom and volumes by 1.7% on average. Its competing phases and elements may have used one too. Put on one zero, their energies agreed within 0.13 meV per atom in nine of ten, but about one magnetic run in fifty ended in another state."}, "notes": ["A learned potential took the relaxation's first steps, and DFT finished it. No distortion of lower symmetry was looked for, except any that an order of spins or orbitals brings, so the crystal may be unstable against one.", "The values with spin–orbit coupling rest on a further run, with no atom moved. All the others leave it out.", "The hull is built from a list of measured and predicted phases of these elements, in the same method. Most of those were relaxed by a learned potential and then loosely by DFT, which in a few left the potential's cell as it was.", "A label such as P1 counts that element's sites, in the structure's order.", "Our list of phases has no other structure of this formula, so none was compared.", "The gap in r²SCAN+rVV10 is typically 20 to 30% too narrow, by our tests."], "structure": {"cell": {"a": 12.981, "b": 5.911, "c": 5.949, "beta": 117.08}, "sites": [["Mg", "4c", 0.129, 0, 0.871], ["Sn", "4c", 0.1257, 0.4899, 0.3791], ["As", "2a", 0, 0.7481, 0], ["P", "2b", 0, 0.2456, 0.5], ["P", "4c", 0.2496, 0.2421, 0.2555]], "relaxed_in": "r²SCAN+rVV10", "before_relaxation": {"source": "a calculated one from the Open Quantum Materials Database", "space_group": "C2", "cell": {"a": 13.131, "b": 5.967, "c": 5.996, "beta": 116.91}, "sites": [["Mg", "4c", 0.1289, 0, 0.8714], ["Sn", "4c", 0.1262, 0.4881, 0.381], ["As", "2a", 0, 0.7473, 0], ["P", "2b", 0, 0.2419, 0.5], ["P", "4c", 0.2499, 0.2419, 0.2536]]}}, "values": {"formation_energy_eV_per_atom": -0.403, "energy_above_hull_meV_per_atom": 2, "cohesive_energy_eV_per_atom": 3.44, "band_gap_eV": 1.57, "gap_is_direct": true, "least_direct_gap_eV": 1.57, "density_g_per_cm3": 3.71, "volume_Å3_per_atom": 25.4, "magnetic_order": "none", "formation_energy_with_spin_orbit_eV_per_atom": -0.401, "band_gap_with_spin_orbit_eV": 1.55, "least_direct_gap_with_spin_orbit_eV": 1.55, "dimensions_of_bonding": 3, "is_polar": true, "nearest_neighbours_Å": {"Sn–P": 2.52, "Mg–P": 2.53, "Sn–As": 2.59}, "neighbours": {"Mg": "3 P (1 at 2.53 and 2 at 2.54 Å) and 1 As at 2.60 Å [MgP₃As tetrahedron, angles 106 to 113°]", "Sn": "3 P at 2.52 Å and 1 As at 2.59 Å [SnP₃As tetrahedron]", "As": "2 Sn at 2.59 Å and 2 Mg at 2.60 Å", "P1": "2 Sn at 2.52 Å and 2 Mg at 2.53 Å", "P2": "2 Sn at 2.52 Å and 2 Mg at 2.54 Å"}, "lowest_mixture_of_other_formulas": [{"formula": "MgSnP2", "space_group": "I-42d", "share_of_atoms": 0.333, "formation_energy_eV_per_atom": -0.405, "structure_is_from": "the Materials Project"}, {"formula": "Sn4As3", "space_group": "R-3m", "share_of_atoms": 0.292, "formation_energy_eV_per_atom": -0.087, "structure_is_from": "the Materials Project"}, {"formula": "Mg3P2", "space_group": "Ia-3", "share_of_atoms": 0.229, "formation_energy_eV_per_atom": -0.811, "structure_is_from": "the Materials Project"}, {"formula": "MgP4", "space_group": "P2_1/c", "share_of_atoms": 0.146, "formation_energy_eV_per_atom": -0.398, "structure_is_from": "the Materials Project"}], "energy_above_that_mixture_meV_per_atom": 2}, "notes_on_the_results": {"notes": ["Through its 1 As and 3 P, Mg shares corners with 4 Mg (Mg–P/As–Mg 106 to 110°) and 8 Sn. Through its 1 As and 3 P, Sn shares corners with 8 Mg and 4 Sn (Sn–P/As–Sn 108 to 110°).", "The formation energy is relative to hcp Mg, grey Sn, grey As and black P (measured enthalpies usually start from red P or else from white P, which lies higher).", "No moments survive from a start with parallel spins.", "The band gap is direct, at Γ."]}, "run_times": {"relaxation_and_ground_state": ["The learned potential PET-MAD, first guess at the structure, which DFT may not use (8 atoms): 12 s on 4 vCPUs (AMD EPYC).", "r²SCAN+rVV10 single point, 3 runs (8 atoms): from 6 s (32 k-points) to 16 s (200 k-points) on 4 vCPUs (AMD EPYC), summing to 36 s.", "r²SCAN+rVV10 relaxation (8 atoms, 48 k-points, 6 steps): 16 s on 4 vCPUs (AMD EPYC).", "r²SCAN+rVV10 single point with band energies (8 atoms, 48 k-points, bands at 106 k-points): 9 s on 16 vCPUs (AMD EPYC).", "r²SCAN+rVV10 single point with band energies (8 atoms, 48 k-points, bands at 20 k-points): 11 s on 4 vCPUs (AMD EPYC).", "r²SCAN+rVV10+SOC single point with band energies (8 atoms, 32 k-points, bands at 11 k-points): 8 s on 16 vCPUs (AMD EPYC).", "Together these used 9.5 vCPU-minutes."]}}